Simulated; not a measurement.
{"formula": "Cu3Au2Ga", "space_group": "Cmmm", "property": "optical response and colour of a metal", "method": {"name": "r²SCAN", "program": "dft", "known_error": "In our tests on 21 metals, its reflectance near 633 nm missed the measured one by 4 percentage points in the median, but by 19 to 28 in copper, TiN and AuAl₂, and in an earlier test by 38 in VN."}, "notes": ["The spectrum is that of independent particles, without local fields or spin–orbit coupling. The free electrons' damping isn't calculated, but taken as 0.1 eV. The transitions between bands are smeared by 0.1 eV, and their lifetimes, which would smooth peaks and dips, are left out.", "A reflectance is a flat surface's at normal incidence, and the colour is that of its mirror reflection in daylight. They and ε are means over polarisations. The film is free-standing and has that mean ε, and the sunlight is AM1.5G. The sphere is far smaller than the wavelength, and a value for a range is a mean over photon energy.", "r²SCAN puts the filled d bands of Cu and Au too high, so any transitions from them begin too low, in a true metal by some tenths of an eV.", "The lowest plasmon is taken as the first energy at which ε₁ rises through zero with an ε₂ under 2, or under 5 if that zero is sharp."], "values": {"unscreened_plasma_energy_of_free_electrons_eV": 7.67, "least_unscreened_plasma_energy_over_polarisations_eV": 7.43, "polarisation_of_plasmon_and_onset": "none, as they are those of the mean ε", "lowest_plasmon_eV": null, "interband_onset_eV": null, "reflectance_percent": {"450 nm": 54, "550 nm": 62, "633 nm": 80, "650 nm": 81}, "permittivity_at_633_nm": {"ε1": -14, "ε2": 7.0}, "interband_ε2": {"0.5 eV": 80, "0.75 eV": 38, "1 eV": 23, "1.25 eV": 13, "1.5 eV": 9.3, "2 eV": 6.1, "3 eV": 9.0, "5 eV": 5.6}, "plasmonic_quality_−ε1/ε2_at_633_nm": 2.0, "colour_CIELAB": {"L*": 84, "a*": 8, "b*": 10, "C*": 13}, "sunlight_absorbed_by_an_opaque_piece_percent": 22, "daylight_through_a_10_nm_film_percent": 41, "width_of_hyperbolic_range_eV": 0.0, "absorption_of_a_small_sphere_in_water_um2_per_um3": {"400 to 700 nm": 24, "700 to 1350 nm": 1.8}, "mean_interband_ε2_from_800_to_2500_nm": 27}, "structure": {"cell": {"a": 4.08, "b": 12.332, "c": 6.723}, "sites": [["Cu", "4k", 0, 0, 0.2518], ["Cu", "8n", 0, 0.3251, 0.2676], ["Au", "2b", 0.5, 0, 0], ["Au", "2c", 0.5, 0, 0.5], ["Au", "4i", 0, 0.1659, 0], ["Ga", "4j", 0, 0.1591, 0.5]], "relaxed_in": "r²SCAN", "starting_structure": "a calculated one from the Alexandria database"}, "ground_state": {"method": "r²SCAN", "program": "dft", "energy_above_hull_meV_per_atom": 35, "magnetic_order": "none"}, "notes_on_the_results": {"notes": ["The free electrons' plasma energy is 7.67 eV (8.0 along a, 7.4 along b and 7.6 along c). The mean ε₁ first rises through zero at 11.22 eV, but with an ε₂ of 2.1 that is too damped to count as a plasmon. With such a loss a zero counts only if its width is under a fifth of its energy, and this one's width is more than that energy. The mean ε has no plasmon up to 22 eV.", "Up to 8 eV, the mean ε₂ of the transitions between bands has a local peak of 9.2 at 2.7 eV. It is already over 1 at 0.3 eV, the lowest energy that is looked at, so no onset is given.", "At 633 nm, depending on the polarisation, it reflects 79% along a, 78% along b and 82% along c, a contrast of 4 points.", "The absorption of a small sphere of it in water has no strong, clear peak between 0.5 and 5 eV, but rises to 74 μm² per μm³ by 5 eV. The sphere's plasmon needs ε₁ near −3.5 and a small ε₂.", "The remaining notes are on the crystal's structure and ground state.", "The crystal's relaxation began in space group C2/m with 12 atoms in the primitive cell, and ended within 0.03 Å of the higher symmetry of space group Cmmm."]}, "run_times": {"this_property": ["r²SCAN single point with independent-particle optics (12 atoms, 384 k-points, 164 bands, k·p interpolation between the k-points): 5.4 min on 4 vCPUs (Intel Xeon)."]}}